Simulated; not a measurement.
{"formula": "Hf5GaSn3", "space_group": "P6_3/mcm", "property": "relaxed structure and formation energy", "method": {"name": "r²SCAN", "program": "dft", "known_error": "On alloys and other crystals with few anions or none in our tests, it missed measured formation enthalpies by 0.05 eV per atom and volumes by 1.5% on average. Its competing phases and elements may have used one too. Put on one zero, their energies agreed within 0.13 meV per atom in nine of ten, but about one magnetic run in fifty ended in another state."}, "notes": ["A learned potential took the relaxation's first steps, and DFT finished it. No distortion of lower symmetry was looked for, except any that an order of spins or orbitals brings, so the crystal may be unstable against one.", "The values with spin–orbit coupling rest on a further run, with no atom moved. All the others leave it out.", "The hull is built from a list of measured and predicted phases of these elements, in the same method. Most of those were relaxed by a learned potential and then loosely by DFT, which in a few left the potential's cell as it was.", "In our tests the cohesive energies of 22 transition metals missed by 0.4 eV per atom on average, and a compound carries its elements' errors in proportion.", "The states at the Fermi level are averaged over about 0.1 eV.", "A label such as Hf1 counts that element's sites, in the structure's order.", "The formation energy is relative to hcp Hf, α-Ga and grey Sn.", "Our list of phases has no other structure of this formula, so none was compared.", "r²SCAN puts grey tin, the reference for Sn, about 0.1 eV per atom too far below white tin, the metal (against the real difference in Mehl et al., arXiv:2010.07168). So a metal's formation energy can be about 0.1 eV too high for each Sn atom, as our fit to measured intermetallics also finds, with a wide scatter. That changes its energy above the hull only where elemental Sn is a competing phase."], "values": {"formation_energy_eV_per_atom": -0.531, "energy_above_hull_meV_per_atom": 0, "cohesive_energy_eV_per_atom": 5.47, "band_gap_eV": 0.0, "states_at_fermi_level_per_eV_per_atom": 0.53, "unenhanced_sommerfeld_coefficient_mJ_per_K2_per_mol_of_atoms": 1.24, "density_g_per_cm3": 11.78, "volume_Å3_per_atom": 20.65, "magnetic_order": "none", "formation_energy_with_spin_orbit_eV_per_atom": -0.533, "band_gap_with_spin_orbit_eV": 0.0, "states_at_fermi_level_with_spin_orbit_per_eV_per_atom": 0.52, "dimensions_of_bonding": 3, "is_polar": false, "nearest_neighbours_Å": {"Hf–Ga": 2.71, "Hf–Hf": 2.9, "Hf–Sn": 2.96}, "neighbours": {"Hf1": "8 Hf (2 at 2.90 and 6 at 3.51 Å) and 6 Sn at 3.03 Å", "Hf2": "2 Ga at 2.71 Å, 5 Sn (1 at 2.96, 2 at 2.97 and 2 at 3.09 Å) and 8 Hf (4 at 3.51 and 4 at 3.69 Å)", "Ga": "6 Hf at 2.71 Å and 2 Ga at 2.90 Å", "Sn": "9 Hf at 2.96 to 3.09 Å and 2 Sn at 3.47 Å"}, "shortest_distances_of_other_pairs_Å": {"Ga–Sn": 3.65}, "lowest_mixture_of_other_formulas": [{"formula": "Hf5Sn4", "space_group": "P6_3/mcm", "share_of_atoms": 0.667, "formation_energy_eV_per_atom": -0.436, "structure_is_from": "the Materials Project"}, {"formula": "HfGa", "space_group": "I4_1/amd", "share_of_atoms": 0.185, "formation_energy_eV_per_atom": -0.604, "structure_is_by_analogy": true}, {"formula": "Hf5GaSn2", "space_group": "I4/mcm", "share_of_atoms": 0.148, "formation_energy_eV_per_atom": -0.483, "structure_is_from": "our own calculations"}], "energy_above_that_mixture_meV_per_atom": -57}, "structure": {"cell": {"a": 8.598, "c": 5.807}, "sites": [["Hf", "4d", "1/3", "2/3", 0], ["Hf", "6g", 0.2656, 0, 0.25], ["Ga", "2b", 0, 0, 0], ["Sn", "6g", 0.6101, 0, 0.25]], "relaxed_in": "r²SCAN", "before_relaxation": {"source": "a calculated one from the Materials Project", "space_group": "P6_3/mcm", "cell": {"a": 8.586, "c": 5.8}, "sites": [["Hf", "4d", "1/3", "2/3", 0], ["Hf", "6g", 0.265, 0, 0.25], ["Ga", "2b", 0, 0, 0], ["Sn", "6g", 0.6104, 0, 0.25]]}}, "notes_on_the_results": {"notes": ["The HfGa in the mixture lies 29 meV per atom below a measured form, which is in space group Pbcm (COD 1522450).", "The relaxed crystal is itself among the listed phases, one from the Materials Project, and the Materials Project or the COD lists a sample in its space group.", "No lower state came from starting with parallel or opposed spins."]}, "run_times": {"relaxation_and_ground_state": ["r²SCAN single point, 7 runs (18 atoms): from 24 s (96 k-points, light settings) to 83 s (96 k-points, spin-polarised, light settings) on 4 vCPUs (AMD EPYC), summing to 6.5 min.", "r²SCAN single point, 4 runs: from 15 s (18 atoms, 96 k-points, spin-polarised, light settings) to 52 s (36 atoms, 48 k-points, spin-polarised, light settings) on 16 vCPUs (AMD EPYC), summing to 2.1 min.", "r²SCAN relaxation (18 atoms, 175 k-points, 4 steps): 17 s on 16 vCPUs (AMD EPYC).", "r²SCAN single point with band energies (18 atoms, 175 k-points, bands at 78 k-points): 23 s on 16 vCPUs (AMD EPYC).", "r²SCAN single point with density of states (18 atoms, 80 k-points, 640-point k-mesh for the density of states): 19 s on 16 vCPUs (AMD EPYC).", "r²SCAN+SOC single point with density of states (18 atoms, 80 k-points, 640-point k-mesh for the density of states): 71 s on 16 vCPUs (AMD EPYC).", "Together these used 94 vCPU-minutes."]}}